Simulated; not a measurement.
{"formula": "Rb2Am3O6", "space_group": "C2/m", "property": "band gap", "method": {"name": "HSE06, without phonons or spin–orbit coupling", "program": "our DFT code", "known_error": "We have no test on such magnets, and in our tests on four magnetic dioxides of actinides HSE06 missed the measured gap by 0.3 eV on average."}, "notes": ["The least direct gap is taken within one spin.", "With americium this gap may depend on the code: in our one test, of its diiodide, VASP's was 0.4 eV narrower than our DFT code's.", "HSE06 with spin–orbit coupling isn't set up here for magnets.", "Spin–orbit coupling, which is left out, splits a partly filled f shell, and may change this gap markedly.", "Coordinates of k are in the reciprocal axes of the conventional cell.", "The remaining notes are on the crystal's structure and ground state.", "Nearly all the compounds of Am from which the hull is built are copies of like elements' compounds, so a missing competing phase is likelier than usual.", "A partly filled 5f shell has several states in r²SCAN, and a calculation can end in one that is up to 0.1 eV per atom above the lowest, with another gap and another ranking of the magnetic orders. In our tests against measurement, r²SCAN bound trivalent americium too weakly, by about 0.8 eV for each Am atom, and tetravalent by 0.4. So it can make americium divalent where it really isn't.", "r²SCAN can give a metal moments that are too large, or that the real one lacks, and can choose the wrong order."], "caution": "The crystal's structure or ground state is in some doubt; see the notes after the results.", "structure": {"cell": {"a": 6.184, "b": 10.718, "c": 6.869, "beta": 107.34}, "sites": [["Rb", "4g", 0, 0.1671, 0], ["Am", "2c", 0, 0, 0.5], ["Am", "4h", 0, 0.3346, 0.5], ["O", "4i", 0.2709, 0, 0.3363], ["O", "8j", 0.2173, 0.1702, 0.664]], "relaxed_in": "r²SCAN", "starting_structure": "a guess, made by putting other elements into another crystal's structure, with its cell estimated from like compounds, by learned potentials and a fit to DFT's volumes"}, "values": {"band_gap_eV": 0.11, "gap_type": "indirect", "valence_top_at": "Γ", "conduction_bottom_at": "zone-boundary point k = (0, 1, 0)", "least_direct_gap_eV": 0.49, "least_direct_gap_at": "zone-boundary point k = (0, 1, 0)", "band_gap_with_spin_orbit_eV": null}, "ground_state": {"method": "r²SCAN", "program": "our DFT code", "energy_above_hull_meV_per_atom": 1, "band_gap_eV": 0.0, "band_gap_with_spin_orbit_eV": 0.0, "magnetic_order": "ferromagnetic", "kind_of_order_is_decided_in_this_method": false}, "notes_on_the_results": {"notes": ["Both edges belong to the majority spin.", "The remaining notes are on the crystal's structure and ground state.", "The ground state's moments on americium are the spins alone, without the orbital moments that spin–orbit coupling brings. The real moments on americium, and their order, may be quite different, or they may vanish.", "The magnetic order is undecided, since the lowest states are too close to rank with confidence.", "r²SCAN puts the filled 5f levels of americium too high and the empty ones too low, which can close a gap, and then makes its magnetic order unreliable. Such salts are usually insulators, so the real crystal may well have a gap.", "Spin–orbit coupling takes the ground state's density of states at the Fermi level from 0.34 to 0.26 per eV per atom."]}, "run_times": {"this_property": ["Our DFT code, HSE06 single point with band energies, 3 runs (11 atoms, 80 k-points, spin-polarised): from 13 min to 19 min (both of those: bands at 9 k-points) on 16 vCPUs, summing to 46 min.", "Our DFT code, PBEsol+U single point, 2 runs (11 atoms, 18 k-points, spin-polarised): 12 to 14 s each on 4 vCPUs (Intel Xeon).", "Our DFT code, PBEsol+U search for the lowest filling of the orbitals (11 atoms, 18 k-points, spin-polarised, light settings): 17 s on 4 vCPUs (Intel Xeon).", "Together these used 12 vCPU-hours."]}}